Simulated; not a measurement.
{"formula": "In2SiS3", "space_group": "P-1", "property": "Seebeck coefficient against doping and temperature", "of": {"carriers": "electrons"}, "method": {"name": "Boltzmann equation at a constant relaxation time, on r²SCAN's bands with spin–orbit coupling and without rVV10", "program": "The DFT code and BoltzTraP2 26.3.1", "known_error": "In our only tests with gaps over 1 eV in r²SCAN, on three oxides and TiCoSb, whose gaps reach 2.2 eV, it fell short of all 14 measured coefficients, typically by a third."}, "notes": ["BoltzTraP2 interpolated the bands from 605 k-points that symmetry leaves distinct, and misses further points near the edges by about 2 meV.", "Each mass is that of one parabolic band with as many electrons and the same conductivity or Seebeck coefficient.", "The values without an axis are for grains of all orientations side by side. In so low a symmetry the axes are the conductivity's principal ones, which are found anew at each doping and temperature.", "While one sign of carrier conducts, the coefficient depends on how the relaxation time changes with energy, and not on its length. The second set of values has scattering in proportion to the density of states, which in doped crystals missed measurements by more, nearly always falling short, and sometimes had the wrong sign.", "The highest power factor is sought among the dopings of 10¹⁷ to 10²¹ per cm³ that give the coefficient the carriers' own sign, and leave the Fermi level within 0.5 eV of the gap.", "Doping only moves the Fermi level in the static crystal's bands, which is crude at 10²¹ per cm³. Phonon drag and polarons are left out, and whether the crystal can be so doped or so heated isn't calculated.", "The remaining notes are on the crystal's structure and ground state.", "The gap in r²SCAN+rVV10 is typically 20 to 30% too narrow, by our tests."], "caution": "The crystal's structure or ground state is in some doubt; see the notes after the results.", "structure": {"cell": {"a": 6.272, "b": 6.607, "c": 8.201, "alpha": 113.68, "beta": 93.75, "gamma": 101.52}, "sites": [["In", "2i", -0.0137, 0.1159, 0.3459], ["In", "2i", 0.2857, 0.738, 0.097], ["Si", "2i", 0.4506, 0.5716, 0.6821], ["S", "2i", 0.1219, 0.517, 0.724], ["S", "2i", 0.3246, 0.2708, 0.0784], ["S", "2i", 0.4984, 0.7499, 0.5097]], "relaxed_in": "r²SCAN+rVV10", "starting_structure": "a calculated one from the Alexandria database"}, "values": {"net_doping_per_cm3": [1e+18, 1e+19, 1e+20, 1e+21], "seebeck_coefficient_microvolt_per_K": {"300 K": [-516, -322, -155, -53], "600 K": [-631, -434, -244, -90], "900 K": [-688, -491, -296, -118]}, "seebeck_coefficient_with_scattering_by_density_of_states_microvolt_per_K": {"300 K": [-431, -239, -85, 10], "600 K": [-540, -344, -159, -16], "900 K": [-605, -408, -215, -48]}, "seebeck_coefficient_by_axis_microvolt_per_K": {"best conducting": {"300 K": [-513, -319, -155, -54], "600 K": [-631, -434, -245, -88], "900 K": [-687, -489, -294, -112]}, "second": {"300 K": [-513, -319, -149, -43], "600 K": [-620, -423, -234, -83], "900 K": [-680, -483, -288, -116]}, "third": {"300 K": [-532, -338, -169, -66], "600 K": [-652, -454, -264, -105], "900 K": [-709, -511, -316, -134]}}, "conductivity_over_relaxation_time_1e18_per_ohm_m_s": {"300 K": [0.053, 0.53, 5.1, 36], "600 K": [0.045, 0.45, 4.3, 31], "900 K": [0.035, 0.34, 3.3, 25]}, "conductivity_over_relaxation_time_by_axis_1e18_per_ohm_m_s": {"best conducting": {"300 K": [0.083, 0.82, 7.8, 58], "600 K": [0.069, 0.68, 6.6, 48], "900 K": [0.053, 0.53, 5.1, 38]}, "second": {"300 K": [0.056, 0.56, 5.3, 31], "600 K": [0.044, 0.44, 4.2, 27], "900 K": [0.033, 0.32, 3.1, 22]}, "third": {"300 K": [0.022, 0.22, 2.3, 20], "600 K": [0.021, 0.21, 2.1, 17], "900 K": [0.018, 0.18, 1.8, 15]}}, "undoped_seebeck_coefficient_microvolt_per_K": {"900 K": -98}, "undoped_seebeck_coefficient_with_scattering_by_density_of_states_microvolt_per_K": {"900 K": -164}, "undoped_seebeck_coefficient_by_axis_microvolt_per_K": {"best conducting": {"900 K": -211}, "second": {"900 K": 106}, "third": {"900 K": -289}}, "undoped_conductivity_over_relaxation_time_1e18_per_ohm_m_s": {"900 K": 0.001}, "undoped_conductivity_over_relaxation_time_by_axis_1e18_per_ohm_m_s": {"best conducting": {"900 K": 0.0014}, "second": {"900 K": 0.0012}, "third": {"900 K": 0.00049}}, "undoped_carriers_of_each_sign_per_cm3": {"900 K": 1.6e+16}, "fermi_level_above_the_conduction_band_bottom_eV": {"300 K": [-0.08, -0.02, 0.06, 0.22], "600 K": [-0.24, -0.12, 0.01, 0.19], "900 K": [-0.43, -0.25, -0.07, 0.16]}, "conductivity_mass_in_electron_masses": {"300 K": [0.53, 0.53, 0.55, 0.78], "600 K": [0.63, 0.63, 0.66, 0.92], "900 K": [0.82, 0.82, 0.85, 1.1]}, "seebeck_mass_in_electron_masses": {"300 K": [1.2, 1.2, 1.4, 1.8], "600 K": [1.5, 1.5, 1.5, 1.6], "900 K": [1.5, 1.5, 1.5, 1.5]}, "highest_power_factor_over_relaxation_time_1e10_W_per_m_K2_s": {"300 K": 13, "600 K": 32, "900 K": 41}, "doping_at_that_power_factor_per_cm3": {"300 K": 2e+20, "600 K": 4e+20, "900 K": 4e+20}, "seebeck_coefficient_at_that_power_factor_microvolt_per_K": {"300 K": -114, "600 K": -153, "900 K": -177}, "gap_of_these_bands_eV": 1.51}, "ground_state": {"method": "r²SCAN+rVV10", "program": "dft", "energy_above_hull_meV_per_atom": 90, "magnetic_order": "none"}, "notes_on_the_results": {"notes": ["The bands have a gap of 1.51 eV, against a gap of 1.53 eV without spin–orbit coupling.", "Within 0.3 eV of their bottom, the conduction bands have minima at a point near k = (−0.17, 0.42, 0.21) (2 valleys) and at a point near k = (0.18, 0.02, 0.35) (2 valleys, 0.05 eV higher). Here k is in the reciprocal axes of the conventional cell. Valleys with a barrier of under 15 meV between them count as one.", "The undoped values hang on the gap, and the coefficient above all on the assumption that electrons and holes have the same relaxation time. At 900 K they hold only for a perfect crystal, since a real one's defects can outnumber so few carriers. At 300 and 600 K the gap is too wide for the sums to give them.", "The remaining notes are on the crystal's structure and ground state.", "Another structure of this formula, one built by analogy with a form of Tl₂SiS₃, in space group P-1 too but with its atoms arranged differently, lies 6 meV per atom below the crystal."]}, "run_times": {"this_property": ["r²SCAN single point (12 atoms, 36 k-points): 9 s on 4 vCPUs (AMD EPYC).", "r²SCAN single point (12 atoms, 144 k-points): 8 s on 16 vCPUs (AMD EPYC).", "r²SCAN single point with band energies, 3 runs (12 atoms, 36 k-points): from 8 s (bands at 45 k-points) to 12 s (bands at 151 k-points) on 16 vCPUs (AMD EPYC), summing to 29 s.", "r²SCAN+SOC single point with band energies (12 atoms, 36 k-points, bands at 74 k-points): 1.9 min on 4 vCPUs (Intel Xeon Platinum 8488C).", "r²SCAN+SOC single point with band energies (12 atoms, 36 k-points, bands at 306 k-points): 2.3 min on 16 vCPUs (Intel Xeon).", "r²SCAN+SOC single point with band energies (12 atoms, 36 k-points, bands at 265 k-points): 4 s on one H100 GPU.", "BoltzTraP2, band interpolation and Boltzmann transport (12 atoms, 9 bands, 605 irreducible k-points): 7 s on 4 vCPUs (Intel Xeon).", "BoltzTraP2, band interpolation and search for valleys (12 atoms, 9 bands, 605 irreducible k-points): 5 s on 4 vCPUs (Intel Xeon).", "Together these used 55 vCPU-minutes and 4 s of an H100."]}}